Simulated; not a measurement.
{"formula": "Rb2LiAlBi2", "space_group": "Ibam", "property": "electric field gradients and quadrupole couplings", "method": {"name": "r²SCAN+rVV10", "program": "dft", "known_error": "In our tests on 74 crystals, 83 quadrupole couplings of various elements lay typically 10% from the measured ones, and within 25% four times in five, though small ones can be far off."}, "notes": ["The gradients are for atoms at rest. Vzz is the tensor's principal value of largest size. A coupling is the size of eQVzz/h, for the isotope's tabulated quadrupole moment Q (Stone, IAEA, INDC(NDS)-0833, 2021, and for Bi arXiv:2503.19488). The gradients are calculated with harder PAW data than usual, which can change the gradients at elements other than Bi by about a tenth.", "Spin–orbit coupling is left out, which can move the gradients at and beside Bi. In our tests it moved some heavy elements' by next to nothing, and Bi's in Bi₂Se₃ by over half.", "The remaining notes are on the crystal's structure and ground state.", "The ground state's two gaps alone don't show whether spin–orbit coupling has inverted the bands.", "Without spin–orbit coupling, the gap in r²SCAN+rVV10 of a compound of Pb, Bi or Po can be far wider than the real one, as it is in PbTe and Bi₂Te₃.", "With spin–orbit coupling a gap in r²SCAN+rVV10 is usually too narrow, unless the bands are inverted, so it needn't be nearer the real one than the gap without."], "values": {"sites": {"Rb": {"Vzz_1e21_V_per_m2": -1.43, "asymmetry": 0.07, "isotope": "87Rb", "quadrupole_coupling_size_MHz": 4.62, "highest_NQR_line_MHz": 2.31}, "Li": {"Vzz_1e21_V_per_m2": 0.07, "asymmetry": 0.56, "isotope": "7Li", "quadrupole_coupling_size_MHz": 0.068, "highest_NQR_line_MHz": 0.036}, "Al": {"Vzz_1e21_V_per_m2": 0.43, "asymmetry": 0.12, "isotope": "27Al", "quadrupole_coupling_size_MHz": 1.53, "highest_NQR_line_MHz": 0.458}, "Bi": {"Vzz_1e21_V_per_m2": -34.4, "asymmetry": 0.03, "Vzz_axis": "at 86° to its shortest bond (to Al)", "isotope": "209Bi", "quadrupole_coupling_size_MHz": 351, "highest_NQR_line_MHz": 58.4}}}, "structure": {"cell": {"a": 6.965, "b": 16.604, "c": 6.961}, "sites": [["Rb", "8j", 0.2337, 0.1702, 0], ["Li", "4a", 0, 0, 0.25], ["Al", "4b", 0.5, 0, 0.25], ["Bi", "8j", 0.2282, 0.4066, 0]], "relaxed_in": "r²SCAN+rVV10", "starting_structure": "a calculated one, made by putting other elements into a structure from the Materials Project or the Crystallography Open Database and relaxing it with the learned potential PET-OMat"}, "ground_state": {"method": "r²SCAN+rVV10", "program": "dft", "energy_above_hull_meV_per_atom": 0, "magnetic_order": "none"}, "notes_on_the_results": {"notes": ["Among the atoms of Bi, Vzz lies along 2 different directions.", "By Löwdin's projections, Bi's p orbital along the axis of Vzz holds 1.62 electrons, and the two across it 1.31 each on average. These counts move charge from anions to cations, so they compare only between sites with like neighbours, and to about 0.03 electron. In our tests such counts followed large changes of a gradient, but not always those of about 10%."]}, "run_times": {"this_property": ["r²SCAN+rVV10 single point with electric field gradients (12 atoms, 120 k-points, 800 eV cutoff): 86 s on 4 vCPUs (Intel Xeon).", "r²SCAN+rVV10 single point (12 atoms, 120 k-points): 31 s on 4 vCPUs (Intel Xeon).", "Together these used 7.8 vCPU-minutes."]}}